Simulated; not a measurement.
{"formula": "Cu5AuGa2", "space_group": "I4/mmm", "property": "relaxed structure and formation energy", "method": {"name": "r²SCAN", "program": "dft", "known_error": "On alloys and other crystals with few anions or none in our tests, it missed measured formation enthalpies by 0.05 eV per atom and volumes by 1.5% on average. Its competing phases and elements may have used any of our builds. Put on one zero, their energies agreed within 0.13 meV per atom in nine of ten, but about one magnetic run in fifty ended in another state."}, "notes": ["The values with spin–orbit coupling rest on a further run, with no atom moved. All the others leave it out.", "The hull is built from a list of measured and predicted phases of these elements, in the same method. Most of those were relaxed by a learned potential and then loosely by DFT, which in a few left the potential's cell as it was.", "In our tests the cohesive energies of 22 transition metals missed by 0.4 eV per atom on average, and a compound carries its elements' errors in proportion.", "The states at the Fermi level are averaged over about 0.1 eV.", "A label such as Cu1 counts that element's sites, in the structure's order.", "The formation energy is relative to fcc Cu, fcc Au and α-Ga.", "Our list of phases has no other structure of this formula, so none was compared."], "values": {"formation_energy_eV_per_atom": -0.067, "energy_above_hull_meV_per_atom": 46, "cohesive_energy_eV_per_atom": 3.64, "band_gap_eV": 0.0, "states_at_fermi_level_per_eV_per_atom": 0.29, "unenhanced_sommerfeld_coefficient_mJ_per_K2_per_mol_of_atoms": 0.68, "density_g_per_cm3": 10.39, "volume_Å3_per_atom": 13.06, "magnetic_order": "none", "formation_energy_with_spin_orbit_eV_per_atom": -0.074, "band_gap_with_spin_orbit_eV": 0.0, "states_at_fermi_level_with_spin_orbit_per_eV_per_atom": 0.29, "dimensions_of_bonding": 3, "is_polar": false, "nearest_neighbours_Å": {"Cu–Au": 2.63, "Cu–Cu": 2.63, "Cu–Ga": 2.63}, "neighbours": {"Cu1": "8 Cu at 2.63 Å and 4 Ga at 2.68 Å [cuboctahedron]", "Cu2": "6 Cu (2 at 2.63 and 4 at 2.68 Å), 2 Au at 2.63 Å and 4 Ga at 2.63 Å [cuboctahedron]", "Au": "8 Cu at 2.63 Å and 4 Ga at 2.68 Å [cuboctahedron]", "Ga": "10 Cu (8 at 2.63 and 2 at 2.68 Å) and 2 Au at 2.68 Å [cuboctahedron]"}, "shortest_distances_of_other_pairs_Å": {"Ga–Ga": 3.63}, "lowest_mixture_of_other_formulas": [{"formula": "Cu3Ga", "space_group": "P6_3/mmc", "share_of_atoms": 0.667, "formation_energy_eV_per_atom": -0.105, "structure_is_from": "the Materials Project"}, {"formula": "Cu3Au", "space_group": "Pm-3m", "share_of_atoms": 0.167, "formation_energy_eV_per_atom": -0.041, "structure_is_from": "the Materials Project"}, {"formula": "AuGa", "space_group": "Pnma", "share_of_atoms": 0.167, "formation_energy_eV_per_atom": -0.219, "structure_is_from": "the Materials Project"}], "energy_above_that_mixture_meV_per_atom": 46}, "structure": {"cell": {"a": 5.363, "c": 7.268}, "sites": [["Cu", "2a", 0, 0, 0], ["Cu", "8f", 0.25, 0.25, 0.25], ["Au", "2b", 0, 0, 0.5], ["Ga", "4c", 0, 0.5, 0]], "relaxed_in": "r²SCAN", "before_relaxation": {"source": "a calculated one from the Alexandria database", "space_group": "I4mm", "cell": {"a": 5.59, "c": 6.992}, "sites": [["Cu", "2a", 0, 0, 0], ["Cu", "8c", 0.2367, 0.2367, 0.2703], ["Au", "2a", 0, 0, 0.5429], ["Ga", "4b", 0, 0.5, 0.0197]]}}, "notes_on_the_results": {"notes": ["DFT reaches this structure both by itself and after a learned potential has taken the relaxation's first steps. No distortion of lower symmetry was looked for, except any that an order of spins or orbitals brings, so the crystal may be unstable against one.", "The crystal's relaxation began in space group I4mm with 8 atoms in the primitive cell, and ended within 0.03 Å of the higher symmetry of space group I4/mmm.", "No lower state came from starting with parallel spins."]}, "run_times": {"relaxation_and_ground_state": ["The learned potential PET-MAD, first guess at the structure, which DFT may not use (8 atoms): 18 s on 4 vCPUs (AMD EPYC).", "r²SCAN single point, 5 runs (8 atoms): from 9 s (7×7×7 k-mesh, light settings) to 15 s (7×7×7 k-mesh, spin-polarised, light settings) on 4 vCPUs (AMD EPYC), summing to 57 s.", "r²SCAN relaxation, 4 runs (8 atoms): from 8 s (5×5×5 k-mesh, 2 steps) to 21 s (7×7×7 k-mesh, 4 steps) on 4 vCPUs (AMD EPYC), summing to 61 s.", "r²SCAN relaxation (8 atoms, 10×10×10 k-mesh, 8 steps): 21 s on 16 vCPUs (AMD EPYC).", "r²SCAN single point with band energies (8 atoms, 432 k-points, bands at 194 k-points): 28 s on 4 vCPUs (AMD EPYC).", "r²SCAN single point with density of states (8 atoms, 6×6×6 k-mesh, 12×12×12 k-mesh for the density of states): 22 s on 4 vCPUs (AMD EPYC).", "r²SCAN+SOC single point with density of states (8 atoms, 6×6×6 k-mesh, 12×12×12 k-mesh for the density of states): 22 s on 16 vCPUs (AMD EPYC).", "Together these used 24 vCPU-minutes."]}}